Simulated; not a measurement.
{"formula": "Cu2Ga2SeS3", "space_group": "C2", "property": "point defect", "of": {"defect": "Ga vacancy"}, "method": {"name": "r²SCAN supercell at one k-point, searched from several starting structures in PBEsol, corrected for its size, and set against HSE06's band edges", "program": "VASP 6.6.1, with our DFT code for the band edges and the permittivity, and pydefect 0.10.1 for the correction", "known_error": "This sort of defect wasn't checked systematically, but donors' levels deeper than 0.1 eV were 0.4 eV from measured ones on average, and anion vacancies' 0.6 eV; formation energies were 0.5 eV off for Schottky and Frenkel pairs, nearly all in halides, and a like calculation of neutral oxygen vacancies was 0.8 eV off."}, "notes": ["Charges from +1 to −3 were calculated, in a supercell of 48 atoms whose images lie 10.0 Å apart. There, at one mean-value k-point, away from Γ, VASP relaxed 36 defect structures with PBEsol, and then, with r²SCAN, the best at each charge that the defect held. A relaxation stops, often at its first step in the second functional, once it is predicted to gain under 4 meV more in the first or 8 meV in the second, and that gain is counted. One that runs out of steps may have up to 50 meV left. The size correction (after Kumagai and Oba) uses a static permittivity of 9.9 to 10.7 by axis.", "The remaining notes are on the crystal's structure and ground state.", "r²SCAN puts Cu's and Ag's filled d levels too high, so such a compound's gap is typically 0.6 to 1.1 eV too narrow, and can close."], "caution": "Some of these results are doubtful; see the notes after them.", "values": {"host_band_gap_eV": 1.93, "stable_charges": [0, -1, -2, -3], "further_charges_may_be_stable": true, "transition_levels": [{"charges": "0/-1", "above_valence_band_eV": 0.26, "below_conduction_band_eV": 1.68, "kind": "probably a shallow acceptor"}, {"charges": "-1/-2", "above_valence_band_eV": 0.45, "below_conduction_band_eV": 1.48}, {"charges": "-2/-3", "above_valence_band_eV": 0.86, "below_conduction_band_eV": 1.07}], "formation_energy_with_fermi_level_at_valence_band_top_eV": {"+1": 3.15, "0": 3.09, "-1": 3.34, "-2": 3.79, "-3": 4.65}, "formation_energy_with_fermi_level_in_mid_gap_eV": 1.75, "growth_for_these_energies": {"favours_the_defect": "most", "chemical_potentials_from_elements_at_0_K_eV": {"Ga": -1.82}, "in_equilibrium_with": ["elemental Se", "solid CuGaSe₂ from the Materials Project", "solid Cu₂GaSe₃ from OQMD"]}, "opposite_growth": {"chemical_potentials_from_elements_at_0_K_eV": {"Ga": -0.47}, "in_equilibrium_with": ["elemental Cu", "solid CuGaSe₂ from the Materials Project", "solid GaSe from the Materials Project"], "adds_to_formation_energy_eV": 1.35}, "unpaired_electrons": {"0": 1, "-1": null, "-2": 1, "-3": 0}}, "structure": {"cell": {"a": 11.926, "b": 5.38, "c": 5.397, "beta": 116.67}, "sites": [["Cu", "4c", 0.1324, 0, 0.8679], ["Ga", "4c", 0.1267, 0.4804, 0.3825], ["Se", "2a", 0, 0.7444, 0], ["S", "2b", 0, 0.2353, 0.5], ["S", "4c", 0.2498, 0.2355, 0.2522]], "relaxed_in": "r²SCAN", "starting_structure": "a calculated one from the Open Quantum Materials Database"}, "ground_state": {"method": "r²SCAN", "program": "our DFT code", "energy_above_hull_meV_per_atom": 5, "magnetic_order": "none"}, "notes_on_the_results": {"notes": ["Aligned by the mean electrostatic potential, HSE06's valence-band top lies 0.67 eV below r²SCAN's, and its conduction-band bottom 0.19 eV above r²SCAN's, whose gap is 1.07 eV with the supercell's settings. Unless it is said below, a deep level stays put while those edges move, so its depth changes by that edge's shift.", "No positive state was found to be stable in the gap (though the crossing (+1/0) lies only 0.06 eV inside the valence band). At a charge of 0, −1 and −2 the hole has a wide orbital made of the band's own states, so that hole's energy is counted from the valence-band top, and moves with it from r²SCAN to HSE06.", "At a charge of −3, its 3 nearest S (at first 2.30 Å away) move about 0.05 Å inwards, and its nearest Se (at first 2.40 Å away) moves about 0.2 Å inwards. At a charge of −2, with one unpaired electron, its 3 nearest S (at first 2.30 Å away) move about 0.05 Å inwards, and its nearest Se (at first 2.40 Å away) moves about 0.25 Å inwards. At a charge of −1, with two unpaired electrons, its 3 nearest S (at first 2.30 Å away) move about 0.05 Å inwards, and its nearest Se (at first 2.40 Å away) moves about 0.25 Å inwards. At a charge of 0, with one unpaired electron and 68% of the atoms' spin on one Se, one S and four Cu, its 3 nearest S (at first 2.30 Å away) move by 0.1 to 0.5 Å inwards, and its nearest Se (at first 2.40 Å away) moves about 0.2 Å inwards, and two S have formed a bond of 2.17 Å.", "At a charge of +1 it or the atoms near it can rearrange, but the best such structure that was found misses being stable by 0.06 eV where it comes nearest: one S atom nearby moves 2.0 Å, into the empty site, and then has 1 S at 2.08 Å and 1 Se at 2.32 Å.", "These energies put the crystal 5 meV per atom above its competing phases of other formulas, which is within the functional's error, so it is taken as level with them, which narrows the chemical potentials' range or fixes them.", "The following capture's numbers are only for information, and aren't settled, since a carrier has a wide orbital, which so small a cell confines. At a charge of −2 the defect can capture an electron from the conduction-band bottom, which frees 1.07 eV. The atoms then move, by 0.9 amu^½ Å in mass-weighted distance, and give 0.07 eV to phonons, so the emission peaks at 1.00 eV. Of that relaxation, 0.05 eV is the correction for the cell's size, mostly for the ions' polarisation beyond it. The motion and its forces are only those within the cell. They relax too little within the cell for the phonons' energy to be told from noise, but by a classical estimate the band is 0.14 eV wide at half its height at 300 K. As it came, that energy is 27 meV, for a Huang–Rhys factor of 2.6, which is only for information. The two states' parabolas cross 3.5 eV up, which is the classical barrier to capture without light. Any error in HSE06's gap passes into these energies.", "At a charge of −1 or above, the vacancy's holes can bond the anions around it in many ways. So further starting structures brought those anions together, or moved one towards the empty site. The most promising new structures, if any, were also relaxed in r²SCAN, and count where it finds them clearly lower. A still lower one isn't ruled out. The spin isn't settled, since with no unpaired electrons the charge of −1 lies only about 0.04 eV higher than with two.", "With the Fermi level at the conduction-band bottom, Cu on Ga's site and a distant vacancy of Cu together cost 1.5 eV less, so there this vacancy may turn into such a pair.", "With the Fermi level less than 0.38 eV below the conduction-band bottom its energy is below zero, so it would form until it had pushed the Fermi level back.", "The level (0/−1) is probably shallow, since nearly all of its depth is the correction for the cell's size. The size correction reaches 2.4 eV, so the energy at a charge of −3 is less sure. The charge −1 is stable by only 0.10 eV, which is within this method's error, so it may not be stable at all. Each charge's spin was chosen at a k-point that splits degenerate levels, and in PBEsol unless another came close there, so a higher one may be the true one. Only the nearest neighbours are listed, so longer bonds may be left out."]}, "run_times": {"this_property": ["Our DFT code, r²SCAN single point (8 atoms, 60 k-points): 6 s on 4 vCPUs (AMD EPYC).", "Our DFT code, HSE06 single point (8 atoms, 5×5×5 k-mesh): 72 s on 16 vCPUs (AMD EPYC).", "Our DFT code, r²SCAN single point with band energies (8 atoms, 128 k-points, bands at 4 k-points): 9 s on 4 vCPUs (AMD EPYC).", "Our DFT code, r²SCAN DFPT Γ-point phonons, permittivity and Born charges with their ground state (8 atoms, 128 k-points, 432-point k-mesh for the density and further k-points of its own for the field's response): 2.0 min on 16 vCPUs (AMD EPYC).", "pydefect, finite-size charge corrections, 42 runs: 2 to 3 s each on 4 vCPUs (AMD EPYC), summing to 90 s.", "Its runs, timed or not, include those on the perfect crystal, and any on an element, but not those behind its hull of competing phases."]}}